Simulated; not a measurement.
{"formula": "Sr2LaNi9", "space_group": "R-3m", "property": "magnetic ground state among collinear orders", "method": {"name": "r²SCAN", "program": "dft", "known_error": "On metals of V to Ni other than oxides and halides in our tests, it told rightly whether a magnet has a net moment or is an antiferromagnet in 82 of 96, made strong magnets' net moments 14% too large on average, and gave moments to 13 of 22 that have no magnetic order. Its competing phases and elements may have used any of our builds. Put on one zero, their energies agreed within 0.13 meV per atom in nine of ten, but about one magnetic run in fifty ended in another state."}, "notes": ["The moments are spins alone, and a site's is that within a sphere whose radius is about 0.4 of its atom's shortest bond.", "A label such as Ni1 counts that element's sites, in the structure's order.", "Moments that are too large can reverse the polarisation's sign, as they do in iron.", "In our tests r²SCAN made most magnetic metals' net moments too large, a few by over half. A weak moment can be several times too large, and even a large one may not be real."], "caution": "Some of these results are doubtful; see the notes after them.", "values": {"magnetic_order": "ferromagnetic", "kind_of_order_is_decided_in_this_method": false, "net_moment_μB_per_formula_unit": 2.3, "magnetisation_T": 0.15, "site_moments_μB": {"Sr": -0.04, "La": -0.08, "Ni1": 0.17, "Ni2": 0.39, "Ni3": 0.36}, "spin_polarisation_at_fermi_level_percent": -44, "list_of_orders": [{"order": "parallel spins", "energy_meV_per_magnetic_atom": 0}, {"order": "spins opposed in 1/3 of the Ni3–Ni3 pairs at 4.63 Å (0.4 μB on only 8/9 of the Ni)", "energy_meV_per_magnetic_atom": 1.9}, {"order": "no moments", "energy_meV_per_magnetic_atom": 24}]}, "structure": {"cell": {"a": 5.061, "c": 24.792}, "sites": [["Sr", "6c", 0, 0, 0.1409], ["La", "3a", 0, 0, 0], ["Ni", "3b", 0, 0, 0.5], ["Ni", "6c", 0, 0, 0.3319], ["Ni", "18h", 0.1642, 0.8358, 0.4115]], "relaxed_in": "r²SCAN", "starting_structure": "a calculated one from the Alexandria database"}, "ground_state": {"method": "r²SCAN", "program": "dft", "energy_above_hull_meV_per_atom": 74}, "notes_on_the_results": {"notes": ["By their coarse meshes of k-points, the list's energies can be several meV off.", "The polarisation is averaged over about 0.1 eV, and is negative since it favours the minority spin.", "The magnetic order is undecided, since the lowest states are too close to rank with confidence. One of them has opposed spins and no net moment, and the values are for another. DFT often gives a metal weak moments that the real one lacks, so this one's may not be real.", "This is the lowest state found from eight collinear starts. The list's distances and energies, per magnetic atom, are from rougher runs with fewer k-points, on the structure relaxed from parallel spins. With the full k-points, and relaxed only where that promised a gain, the best other state lies 1.5 meV per magnetic atom higher. The atoms that count as magnetic here are 8/9 of the Ni."]}}